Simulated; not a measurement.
{"formula": "Li3CoFeO5", "space_group": "C2/m", "property": "band gap", "method": {"name": "HSE06, without phonons or spin–orbit coupling", "program": "dft", "known_error": "In our tests on 44 magnetic insulators of 3d metals, HSE06 missed the measured gap, mostly an edge of absorption, by 0.7 eV on average, and was usually too wide."}, "notes": ["Whether the gap is direct is judged in the zone of the magnetic cell, which is twice as large as the crystal's primitive cell and folds its bands.", "If this gap lies between the filled and the empty d levels of Co, HSE06 may overstate it, since in pyrite it sets such levels over 1 eV farther apart than GW does (Zhang and Jiang, 2021, Front. Chem. 9, 747972).", "HSE06 can hold up moments and open a false gap in a compound that is really a metal, as many with one d electron or a mixed valence are.", "The remaining notes are on the crystal's structure and ground state.", "r²SCAN+U can choose the wrong magnetic order, or give one to a crystal that really has none."], "values": {"band_gap_eV": 1.7, "gap_type": "indirect", "least_direct_gap_eV": 1.75, "sizes_of_the_largest_moments_within_atomic_spheres_μB": {"Fe": 3.33, "O": 0.2}}, "structure": {"cell": {"a": 4.881, "b": 14.383, "c": 4.973, "beta": 108.49}, "sites": [["Li", "2a", 0, 0, 0], ["Li", "2d", 0, 0.5, 0.5], ["Li", "4g", 0, 0.2021, 0], ["Li", "4g", 0, 0.4049, 0], ["Co", "4h", 0, 0.299, 0.5], ["Fe", "4h", 0, 0.099, 0.5], ["O", "4i", 0.2301, 0, 0.743], ["O", "8j", 0.245, 0.107, 0.2828], ["O", "8j", 0.2444, 0.2029, 0.7225]], "relaxed_in": "r²SCAN+U (U = 2.3 eV on Co and 2.5 eV on Fe)", "starting_structure": "a guess, made by putting other elements into another crystal's structure, and relaxing or resizing it with learned potentials"}, "ground_state": {"method": "r²SCAN+U", "program": "dft", "energy_above_hull_meV_per_atom": 21, "band_gap_eV": 0.58, "magnetic_order": "antiferromagnetic"}, "notes_on_the_results": {"notes": ["HSE06's result is from a start with the d or f orbitals filled another way.", "From the usual start a spin shrank or turned over, and the run ended 19 meV per atom higher, with no atom moved."]}, "run_times": {"this_property": ["HSE06 single point with band energies, 2 runs (40 atoms, 30 k-points, bands at 10 k-points, spin-polarised): 2.4 to 2.8 min each on 16 vCPUs (Intel Xeon).", "PBEsol+U single point, 2 runs (40 atoms, 12 k-points, spin-polarised): 22 to 23 s each on 4 vCPUs (Intel Xeon).", "PBEsol+U search for the lowest filling of the orbitals (40 atoms, 12 k-points, spin-polarised, light settings): 5.8 min on 4 vCPUs (Intel Xeon).", "Together these used 1.8 vCPU-hours."]}}